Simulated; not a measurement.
{"formula": "MgNi2RhN", "space_group": "P4/mmm", "property": "electric field gradients and quadrupole couplings", "method": {"name": "r²SCAN", "program": "our DFT code", "known_error": "In our tests on 74 crystals, 83 quadrupole couplings of various elements lay typically 10% from the measured ones, and within 25% four times in five, though small ones can be far off."}, "notes": ["The gradients are for atoms at rest. Vzz is the tensor's principal value of largest size. A coupling is the size of eQVzz/h, for the isotope's tabulated quadrupole moment Q (Stone, IAEA, INDC(NDS)-0833, 2021).", "The gradient at Ni is less sure than the known error says. In our repeats of gradients over 0.3 × 10²¹ V/m² that passed our other checks, our DFT code's and VASP's sizes differed by over a quarter at 17 of 48 sites of Ni and 12 of 44 of Ir, against 4% of all others."], "caution": "Some of these results are doubtful; see the notes after them.", "values": {"sites": {"Mg": {"Vzz_1e21_V_per_m2": 0.98, "asymmetry": 0.0, "isotope": "25Mg", "quadrupole_coupling_size_MHz": 4.69, "highest_NQR_line_MHz": 1.41}, "Ni": {"Vzz_1e21_V_per_m2": 4.79, "asymmetry": 0.61, "isotope": "61Ni", "quadrupole_coupling_size_MHz": 18.8, "highest_NQR_line_MHz": 9.95}, "Rh": {"Vzz_1e21_V_per_m2": 2.16, "asymmetry": 0.0}, "N": {"Vzz_1e21_V_per_m2": 0.74, "asymmetry": 0.0, "Vzz_axis": "along c (towards a neighbouring Rh)", "isotope": "14N", "quadrupole_coupling_size_MHz": 0.365, "highest_NQR_line_MHz": 0.274}}}, "structure": {"cell": {"a": 3.765, "c": 4.086}, "sites": [["Mg", "1a", 0, 0, 0], ["Ni", "2e", 0, 0.5, 0.5], ["Rh", "1c", 0.5, 0.5, 0], ["N", "1d", 0.5, 0.5, 0.5]], "relaxed_in": "r²SCAN", "starting_structure": "a calculated one from the Alexandria database"}, "ground_state": {"method": "r²SCAN", "program": "our DFT code", "energy_above_hull_meV_per_atom": 114, "magnetic_order": "none"}, "notes_on_the_results": {"notes": ["By Löwdin's projections, N's p orbital along the axis of Vzz holds 1.42 electrons, and the two across it 1.45 each on average. These counts move charge from anions to cations, so they compare only between sites with like neighbours, and to about 0.03 electron. In our tests an imbalance of under 0.2 electron followed the gradient poorly.", "At Mg, Ni and Rh, a coarser mesh of k-points may change the gradient by up to a quarter, or by 0.04 × 10²¹ V/m² where it is small."]}, "run_times": {"this_property": ["Our DFT code, r²SCAN single point with electric field gradients, 2 runs (5 atoms): 19 s (3,136 k-points) and 32 s (6,656 k-points) on 4 vCPUs (Intel Xeon).", "Our DFT code, r²SCAN single point (5 atoms, 1,452 k-points): 17 s on 4 vCPUs (Intel Xeon).", "Together these used 4.5 vCPU-minutes."]}}